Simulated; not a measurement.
{"formula": "MnFe2O4", "space_group": "Fd-3m", "property": "relaxed structure and ground state", "method": {"name": "PBEsol", "program": "VASP 6.6.1", "in_general": "The crystal is relaxed with density functional theory in VASP, a plane-wave PAW code, using PBEsol, a GGA functional, with spin. DFT starts from a learned potential's guess (PET-MAD or PET-OMat) where that lies near the starting structure, and from the starting structure too where the guess goes far. A few collinear magnetic orders are tried wherever a moment survives, and the relaxation keeps the starting symmetry unless such an order lowers it. All this is at 0 K, for perfectly ordered crystals, without zero-point energy, spin–orbit coupling, a Hubbard U or long-range dispersion forces. VASP gives the energies, forces and stresses, and our own optimiser moves the atoms and the cell, with the stress corrected for the finite cutoff.", "caveats": ["The ground state's runs didn't search the filling of the open d or f shell, so a state of lower energy, perhaps with a gap, may have been missed.", "It is calculated as a normal spinel, with all the Mn on the tetrahedral sites. Real samples are partly inverted."]}, "caution": "Some of these results are doubtful; see the notes after them.", "values": {"volume_Å3_per_atom": 10.26, "density_g_per_cm3": 5.33, "formation_energy_eV_per_atom": -1.335, "band_gap_eV": 0.0, "magnetic_order": "ferrimagnetic", "net_spin_moment_μB_per_formula_unit": 5.0, "largest_atomic_spin_moment_μB": 3.51}, "structure": {"origin_choice": 2, "cell": {"a": 8.313}, "sites": [["Mn", "8a", 0.125, 0.125, 0.125], ["Fe", "16d", 0.5, 0.5, 0.5], ["O", "32e", 0.2543, 0.2543, 0.2543]], "relaxed_in": "PBEsol", "starting_structure": "a measured one from the Crystallography Open Database", "before_relaxation": {"space_group": "Fd-3m", "origin_choice": 2, "cell": {"a": 8.498}, "sites": [["Mn", "8a", 0.125, 0.125, 0.125], ["Fe", "16d", 0.5, 0.5, 0.5], ["O", "32e", 0.2639, 0.2639, 0.2639]]}}, "measured": ["The calculation began from the structure of COD 1528316 (Antic et al., The Journal of Physical Chemistry B, 2004)."], "notes_on_the_results": {"notes": ["Relaxed MnFe₂O₄: space group Fd-3m, 14 atoms in the primitive cell, 10.26 Å³ per atom, 5.33 g/cm³", "Neighbours: Mn has 4 O at 1.86 Å [MnO₄ tetrahedron]. Fe has 6 O at 2.04 Å [FeO₆ octahedron]. O has 1 Mn at 1.86 Å and 3 Fe at 2.04 Å. The shortest Fe–Fe distance is 2.94 Å, Mn–Fe 3.45 Å and Mn–Mn 3.60 Å.", "Formation energy: −1.335 eV per atom, from α-Mn (space group I-43m, taken as ferrimagnetic, unlike the real metal), hcp Fe (space group P6_3/mmc, antiferromagnetic in PBEsol, unlike the real metal; PBEsol puts this form 36 meV per atom lower than bcc Fe) and O₂ molecules.", "Magnetism: ferrimagnetic, with a net moment of 5.00 μB per formula unit (μ₀M = 0.812 T). Spins are parallel out to 2.94 Å, and opposed in all of the Fe–Mn pairs at 3.45 Å and in none of the Mn–Mn pairs at 3.60 Å. The moments within atomic spheres, whose radii are about 0.4 of each atom's shortest bond and so grow with it, are Mn −2.83, Fe 3.51, O 0.20 μB.", "This is the lowest state found from 31 collinear starts. On one structure close to the final one, rougher runs with fewer k-points give the states these energies in meV per Mn or Fe atom, by the share of pairs that are opposed: this order (none of Fe–Fe at 2.94 Å, all of Fe–Mn at 3.45 Å and none of Mn–Mn at 3.60 Å), −337; 2/3 of Fe–Fe at 2.94 Å, half of Fe–Mn at 3.45 Å and half of Mn–Mn at 3.60 Å, −146; none of Fe–Fe at 2.94 Å, half of Fe–Mn at 3.45 Å and all of Mn–Mn at 3.60 Å, −143; parallel, 0. With each relaxed and with the full k-points, this state lies 111 meV per Mn or Fe atom below the state whose large Mn spins are parallel. The list leaves out further states, from −141 up.", "The Mn ions lie on a symmetry axis with their d level partly filled. Uniform strains that split it led to no clearly lower state, but no run started from a Jahn–Teller distortion that alternates from ion to ion. So PBEsol could have missed a gap that needs such a distortion, or an order of the orbitals or charges.", "Band gap (PBEsol): none, as the valence and conduction bands overlap, by at least 0.13 eV. The density of states at the Fermi level, averaged over about 0.1 eV, is 0.29 per eV per atom. Its spin polarisation is 99%, in favour of the minority spin. It is a half-metal: the majority spin has a gap of 1.92 eV, with the Fermi level 0.12 eV above the gap's lower edge."]}, "run_times": {"this_calculation": ["VASP, PBEsol single point, 36 runs (14 atoms, spin-polarised): from 37 s (3×3×3 k-mesh, light settings) to 24 min (5×5×5 k-mesh, light settings) on 16 vCPUs, summing to 1.8 h.", "VASP, PBEsol single point, 3 runs (28 atoms, 64 k-points, spin-polarised, light settings): 4.2 to 7.7 min each on 32 vCPUs, summing to 16 min.", "The learned potential PET-OMat, finite-difference Hessian to precondition DFT's relaxation, 5 runs (14 atoms): 9 to 13 s each on 4 vCPUs, summing to 56 s.", "VASP, PBEsol relaxation, 5 runs (14 atoms, spin-polarised): from 6.4 min (6×6×6 k-mesh, 4 steps) to 32 min (6×6×6 k-mesh, 3 steps) on 16 vCPUs, summing to 78 min.", "VASP, PBEsol single point with band energies (14 atoms, 7×7×7 k-mesh, bands at 197 k-points, spin-polarised): 16 min on 16 vCPUs (AMD EPYC).", "Together these used 63 vCPU-hours."]}}